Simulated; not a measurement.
{"formula": "Pd3S2", "space_group": "R32", "property": "orbital make-up of the electronic states", "method": {"name": "r²SCAN, with Löwdin's projections of the states", "program": "our DFT code", "known_error": "In our tests on 61 crystals, our DFT code and VASP agreed within 0.05 eV on a centre and 1 point on a share nine times in ten, but another choice of orbitals often changes a share by 10 to 60% of itself, and typically moves a centre by 0.1 eV, or by 0.3 for an early metal's d and 0.7 for a metal's p."}, "notes": ["Our DFT code projects the states on free atoms' orbitals, made orthogonal by Löwdin's method, and our own script averages over energy, so counts and shares are approximate.", "A shell's centre is the mean energy of the middle 80% of its filled states, over all its element's atoms, and its marks are the means around their 10% and 90% points. Its count includes its share of the bonds, so a formally empty shell has one too.", "Energies are from the Fermi level, and states are counted down to −12 eV, or −17 for S 3p. A shell may have gaps between its marks, so its centre is a mean and needn't be a level. Weight in a distant band can pull a mark far out, and the centre too.", "Densities of states are of both spins, and are converged to about 5%, except beside narrow peaks and in dips. Those at the Fermi level are averaged over about 0.1 eV, so beside a steep edge they take in its tail.", "The rest of the states lies in shells that aren't named, such as most elements' outer s, or in no orbital, as between the atoms. Most metals' empty p shells aren't projected on, so their neighbours' counts and shares take in part of that weight."], "values": {"filled_shells": {"Pd 4d": {"electrons_per_atom": 9.1, "centre_eV": -3.12, "lower_mark_eV": -5.9, "upper_mark_eV": -1.3}, "S 3p": {"electrons_per_atom": 4.4, "centre_eV": -4.89, "lower_mark_eV": -6.7, "upper_mark_eV": -1.0}}, "states_at_the_fermi_level_per_eV_per_atom": 0.36, "mean_states_per_eV_per_atom_in_ranges_from_the_fermi_level": {"−1.5 to 0 eV": 0.63, "−0.3 to 0 eV": 0.4, "0 to 0.3 eV": 0.3, "0 to 1.5 eV": 0.53}, "shares_at_the_fermi_level_percent": {"Pd 4d": 56, "S 3p": 33, "the rest": 11}, "states_at_the_fermi_level_per_eV_per_atom_of_its_element": {"Pd 4d": 0.34, "S 3p": 0.3}}, "structure": {"cell": {"a": 6.17, "c": 7.815}, "sites": [["Pd", "9d", 0.7422, 0, 0], ["S", "6c", 0, 0, 0.2409]], "relaxed_in": "r²SCAN", "starting_structure": "a calculated one from the Alexandria database"}, "ground_state": {"method": "r²SCAN", "program": "our DFT code", "energy_above_hull_meV_per_atom": 114, "magnetic_order": "none"}, "notes_on_the_results": {"notes": ["Within 1.5 eV of the Fermi level the density of states, per eV and atom and averaged over about 0.1 eV, is highest (1.55) at +1.05 eV. It stays above half of that from +0.93 to +1.18 eV. Unaveraged, it is under 0.002, as in a gap or a very light band, from about +1.48 to +1.68 eV."]}, "run_times": {"this_property": ["Our DFT code, r²SCAN single point with density of states (5 atoms, 8×8×8 k-mesh, 15×15×15 k-mesh for the density of states): 49 s on 4 vCPUs (AMD EPYC)."]}}